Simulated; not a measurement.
{"series": "Capture at the levels of Bi_Si–C_i in silicon", "what_changes": "the charge", "about": "These values are gathered from the members' own records, and the series may have further members that aren't given here. A pair of members is compared in the methods that have both. The methods disagree on it if two put it in opposite orders, each by more than any stated margin, and it's otherwise too close to tell if one is within that margin. Signs are counted likewise. A percentage is null where the mean size is within the margin. Agreement between methods doesn't show that they're right.", "quantities": [{"quantity": "the level above the valence band, in eV", "methods_and_checks": ["DFT, in supercells of 120 to 224 sites, with the screened hybrid HSE06, r²SCAN with 1/ε∞ of exact exchange (DD-r²SCAN), the middle-range hybrid HISS and plain r²SCAN. Each has its own band edges and its own curves, along the line between the two charges' minima. A small v is a vacancy. HSE06's levels passed their lab check, missing 55 measured ones, mostly in Si, Ge and GaN, by 0.13 eV on average (10% of the gap), while HISS's and r²SCAN's failed it. HSE06's differences within a host missed by 0.14 eV, nearly their own mean size, its only three in oxides were about 0.4 eV too shallow, and no gate oxide or silicon nitride was checked."], "members": [{"member": "(+1/0)", "note": "Its own record has further notes.", "HSE06": 0.66, "DD-r²SCAN": 0.58, "HISS": 0.88, "r²SCAN": 0.36}, {"member": "(0/-1)", "note": "Its own record has further notes.", "HSE06": 0.79, "DD-r²SCAN": 0.8, "HISS": 1.07, "r²SCAN": 0.55}], "agreement": {"margin": 0.03, "all methods": {"on_each_member's_sign": {"agree": 2, "disagree": 0}, "on_each_pair's_order": {"agree": 1, "disagree": 0}}, "DD-r²SCAN against HSE06": {"on_each_member's_sign": {"agree": 2, "disagree": 0}, "on_each_pair's_order": {"agree": 1, "disagree": 0}, "mean_difference": -0.035, "mean_absolute_difference_as_percent_of_the_mean_size": 6.2, "mean_absolute_difference_in_changes_between_members_as_percent_of_their_mean_size": 69.2}, "HISS against HSE06": {"on_each_member's_sign": {"agree": 2, "disagree": 0}, "on_each_pair's_order": {"agree": 1, "disagree": 0}, "mean_difference": 0.25, "mean_absolute_difference_as_percent_of_the_mean_size": 34.5, "mean_absolute_difference_in_changes_between_members_as_percent_of_their_mean_size": 46.2}, "r²SCAN against HSE06": {"on_each_member's_sign": {"agree": 2, "disagree": 0}, "on_each_pair's_order": {"agree": 1, "disagree": 0}, "mean_difference": -0.27, "mean_absolute_difference_as_percent_of_the_mean_size": 37.2, "mean_absolute_difference_in_changes_between_members_as_percent_of_their_mean_size": 46.2}}}, {"quantity": "the mean of the two charges' relaxation energies, in eV", "methods_and_checks": ["DFT, in supercells of 120 to 224 sites, with the screened hybrid HSE06, r²SCAN with 1/ε∞ of exact exchange (DD-r²SCAN), the middle-range hybrid HISS and plain r²SCAN. Each has its own band edges and its own curves, along the line between the two charges' minima. A small v is a vacancy. These missed their lab check: 20 in HSE06, mostly in GaN, were too large by 0.17 eV on average (53% of their mean), as an offset and not a factor, though changes within a host were good to 28%."], "members": [{"member": "(+1/0)", "note": "Its own record has further notes.", "HSE06": 0.13, "DD-r²SCAN": 0.13, "HISS": 0.14, "r²SCAN": 0.11}, {"member": "(0/-1)", "note": "Its own record has further notes.", "HSE06": 0.1, "DD-r²SCAN": 0.09, "HISS": 0.12, "r²SCAN": 0.08}], "agreement": {"margin": 0.03, "all methods": {"on_each_member's_sign": {"agree": 2, "disagree": 0}, "on_each_pair's_order": {"agree": 0, "disagree": 0, "too_close_to_tell": 1}}, "DD-r²SCAN against HSE06": {"on_each_member's_sign": {"agree": 2, "disagree": 0}, "on_each_pair's_order": {"agree": 0, "disagree": 0, "too_close_to_tell": 1}, "mean_difference": -0.005, "mean_absolute_difference_as_percent_of_the_mean_size": 4.3, "mean_absolute_difference_in_changes_between_members_as_percent_of_their_mean_size": null}, "HISS against HSE06": {"on_each_member's_sign": {"agree": 2, "disagree": 0}, "on_each_pair's_order": {"agree": 0, "disagree": 0, "too_close_to_tell": 1}, "mean_difference": 0.015, "mean_absolute_difference_as_percent_of_the_mean_size": 13.0, "mean_absolute_difference_in_changes_between_members_as_percent_of_their_mean_size": null}, "r²SCAN against HSE06": {"on_each_member's_sign": {"agree": 2, "disagree": 0}, "on_each_pair's_order": {"agree": 0, "disagree": 0, "too_close_to_tell": 1}, "mean_difference": -0.02, "mean_absolute_difference_as_percent_of_the_mean_size": 17.4, "mean_absolute_difference_in_changes_between_members_as_percent_of_their_mean_size": null}}}]}